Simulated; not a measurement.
{"step": "Al(hfac)I* → Al(hfac)* + I*", "abbreviations": {"hfac": "hexafluoroacetylacetonate, C5HO2F6"}, "face": "θ-CuAl₂(001)", "about": "Part of a network of reactions for the thermal atomic layer deposition of CuAl2 on itself. The slab was cut from the crystal at rev-vdW-DF2's lattice (a = 6.044, c = 4.870 Å), and is 7.1 Å thick, with its lowest 55% of atoms held and Al outermost. In rev-vdW-DF2 it had the lowest surface energy of 29 endings of 9 low-index faces that aren't polar, each in its smallest cell, at chemical potentials midway between those of the film's equilibria with its two neighbouring solids. In rev-vdW-DF2's tests of this slab with Cl, CO and an adatom, a finer k-mesh than the energies' moved an energy of adsorption by up to 0.07 eV (5.8%), a wider cell (where the site was the same) by 0.02 eV (1.8%), and more held layers by 0.10 eV (8.0%), where the percentages are of those energies' mean size. The film is taken to be this form of the crystal, though it may grow in another, or be amorphous.", "method": "Plane-wave PAW DFT in our DFT code. rev-vdW-DF2 made the structures and vibrations, from starts that learned potentials proposed, and r²SCAN+rVV10, optB88-vdW and RPBE are single points on those structures. optB88-vdW is close kin to rev-vdW-DF2, so their agreement shows little, and RPBE has no dispersion, so it binds large fragments too weakly. A star marks what is adsorbed. Each fragment is alone in its cell on a clean face, where a film that grows is crowded and rough. Energies are electronic, with no zero-point energy unless they say so. The slab is Al80Cu30, with its lowest 60 atoms held, in a cell of 1.83 nm² by 25 Å, with a dipole correction. Its k-mesh is 2×2 shifted for structures and 3×3 for energies, which are extrapolated from a Gaussian smearing of 0.2 eV. Each energy had a search for lower electronic states. rev-vdW-DF2's also tested for a magnet, and the other methods have spin only where it found one. Wavenumbers are with the slab held still, so by the reduced mass the stretch of a bond to one of its atoms is too low, by up to about half where that atom is much the lighter. Reactants and products are each at their lowest found, and apart, from runs that aren't among those timed here. Atoms count as bonded within 1.22 times the sum of their covalent radii plus 0.1 Å, and hollows of different stacking aren't told apart.", "search": "The learned potential PET-MAD began 18 scans and 40 guesses with the bonds half made, and refined the lowest, which it also tried at 24 other places. Another learned potential climbed from 32 copies of the lowest tops. DFT tried 5 of the lowest paths, and a lower one may exist. Moves between sites and conformers are taken to be faster than the step. One calculator jumped between all these structures, which is the likely cause of any warning on its trajectory's energy.", "known_errors": ["Against 15 barriers of small molecules on Ru, Rh, Ir and NiAl, derived from measurements (three are those of functionals that match molecular beams, one of them RPBE), the mean absolute error was 0.41 eV (46% of the mean size) in rev-vdW-DF2, 0.50 (55%) in r²SCAN+rVV10, 0.35 (39%) in optB88-vdW and 0.16 (18%) in RPBE. On average rev-vdW-DF2 put the 7 from the gas 0.56 eV (77%) too low, the 5 splittings on the surface 0.29 eV (31%) too low and the 3 recombinations 0.28 eV (22%) too high. In rev-vdW-DF2, 29 differences between them of over 0.2 eV (0.87 on average) were 58% off, and 86% had the right sign. So rev-vdW-DF2 missed our pass mark (0.2 eV and 25%, with differences under 50% off and 85% right in sign). RPBE met it. Trends between faces are barely tested. No measured case had a halogen, a precursor or a large ligand, or was on Mo or a silicide.", "In all 26 whole reactions that were checked against tabulated enthalpies (of metal halides, carbonyls and RuO₄), all four methods put the way from the gaseous precursor to the film too far uphill, by a mean 1.6 to 1.9 eV a molecule (47% to 57% of the mean size). Their spread doesn't show this error, and how it's shared among the steps is unknown.", "A random 162 steps were searched again on PET-MAD alone, about three times as hard and from another seed. In rev-vdW-DF2 its top was over 0.1 eV lower (about 14% of a typical barrier) in 24, and that much higher in 11. Only 10 of the lower ones were converged saddles that lead to the products, and those were at most 0.5 eV lower.", "As a test of the program alone, VASP made r²SCAN+rVV10 single points on the same structures for 1099 steps of smaller fragments without spin. Its barriers differed from our DFT code's by a mean 0.004 eV (0.6% of their mean size), and by at most 0.03."], "outcome": "The top is a saddle that was converged on DFT's forces, with a negative curvature along its mode. DFT relaxations from its two sides gave the structures before and after it. Those could stop at 0.05 eV/Å, so either may be a shelf and no true minimum.", "top_above_the_reactants_eV": {"rev-vdW-DF2": 0.64, "r²SCAN+rVV10": 0.82, "optB88-vdW": 0.72, "RPBE": 0.62, "range": "0.20 eV, 29% of their mean size (0.18 eV without RPBE)"}, "reaction_energy_eV": {"rev-vdW-DF2": 0.62, "r²SCAN+rVV10": 0.48, "optB88-vdW": 0.8, "RPBE": 0.64, "range": "0.32 eV, 50% of their mean size (0.32 eV without RPBE)", "signs": "agree"}, "rates": {"about": "By transition-state theory, at kT/h over the highest in free energy of the top and the two sides, with no tunnelling, diffusion or count of equivalent paths. Where two fragments meet, a constant is per site, and is to be multiplied by both coverages. The adsorbate's atoms vibrate harmonically on a rigid slab, with imaginary modes and those under 50 cm⁻¹ raised to that, which understates the entropy of what is loosely bound.", "°C": [200, 300, 400], "forward": {"rev-vdW-DF2_zero_point_change_to_the_top_eV": 0.01, "rev-vdW-DF2_prefactor_over_the_top_at_300_°C_per_s": "1.2e+13", "log10_rate_constant_per_s": {"rev-vdW-DF2": [6.1, 7.4, 8.2], "r²SCAN+rVV10": [4.2, 5.8, 6.9], "optB88-vdW": [5.3, 6.7, 7.7], "RPBE": [6.3, 7.6, 8.4], "range": [2.1, 1.8, 1.5], "range_without_RPBE": [1.9, 1.6, 1.3]}}, "backward": {"rev-vdW-DF2_zero_point_change_to_the_top_eV": 0.0, "rev-vdW-DF2_prefactor_over_the_top_at_300_°C_per_s": "1.5e+12", "log10_rate_constant_per_s": {"rev-vdW-DF2": [11.9, 12.0, 12.0], "r²SCAN+rVV10": [8.6, 9.2, 9.6], "optB88-vdW": [13.0, 12.8, 12.7], "RPBE": [12.4, 12.4, 12.3], "range": [4.4, 3.6, 3.1], "range_without_RPBE": [4.4, 3.6, 3.1]}}}, "in_rev-vdW-DF2": {"apart": {"Al(hfac)I*": "O to 1 Al (×2); C to 1 Al (×2)", "Al(hfac)*": "Al to 4 Al and 1 Cu; O to 1 Al (×2); C to 1 Al", "I*": "I to 2 Al"}, "along_the_path": {"before": {"eV_against_the_top_on_the_structures_mesh": -0.61, "parting_Al1–I2_Å": 2.49, "bonded": "Al to 3 Al; O to 1 Al (×2); C to 1 Al"}, "top": {"eV_against_the_top_on_the_structures_mesh": 0.0, "parting_Al1–I2_Å": 3.01, "bonded": "Al to 3 Al; I to 1 Al; O to 1 Al (×2); C to 1 Al"}, "after": {"eV_against_the_top_on_the_structures_mesh": -0.11, "parting_Al1–I2_Å": 3.83, "bonded": "Al to 3 Al; I to 2 Al; O to 1 Al (×2); C to 1 Al"}}, "at_the_top": {"bonds_to_the_slab_Å": {"Al1–Al(s)": [2.58, 2.95, 2.97], "I2–Al(s)": [2.88], "O3–Al(s)": [1.96], "C7–Al(s)": [2.22], "O8–Al(s)": [1.91]}, "own_bonds_Å": {"Al1–I2": 3.01, "Al1–O3": 1.93, "O3–C4": 1.39, "C4–C5": 1.35, "C5–C7": 1.47, "Al1–O8": 1.85, "C7–O8": 1.47, "C7–C9": 1.52, "C9–F10": 1.36, "C9–F11": 1.36, "C9–F12": 1.36, "C4–C13": 1.51, "C13–F14": 1.36, "C13–F15": 1.35, "C13–F16": 1.36}, "bader_charge_e": -2.29, "bader_charges_e": {"Al1": 1.08, "I2": -0.64, "O3": -1.44, "C4": 0.45, "C5": -0.02, "C7": -0.0, "O8": -1.43, "C9": 1.7, "F10": -0.62, "F11": -0.66, "F12": -0.64, "C13": 1.73, "F14": -0.65, "F15": -0.63, "F16": -0.61}, "work_function_eV": {"clean": 4.06, "with_it": 4.47}, "largest_move_of_a_slab_atom_Å": 0.61, "wavenumbers_cm-1": "40i 28 29 45 50 52 62 70 82 103 133 140 176 213 225 264 286 288 320 336 359 375 421 478 482 501 519 566 595 613 625 681 729 771 828 858 913 996 1040 1052 1073 1092 1126 1172 1252 1292 1608 3094", "structure_Å": "Al1 0.00 0.00 2.11; I2 -0.13 2.90 2.92; O3 0.07 -1.93 2.11; C4 -0.91 -2.64 2.79; C5 -2.20 -2.25 2.87; H6 -2.86 -2.87 3.48; C7 -2.82 -1.07 2.25; O8 -1.84 -0.06 1.85; C9 -3.75 -0.41 3.26; F10 -3.12 -0.04 4.40; F11 -4.35 0.72 2.77; F12 -4.75 -1.27 3.61; C13 -0.35 -3.74 3.65; F14 0.63 -4.45 3.02; F15 -1.30 -4.62 4.04; F16 0.23 -3.23 4.77; Al(s) 0.33 -2.24 0.20; Al(s) -2.03 0.34 0.00; Al(s) 1.27 0.49 -0.09; Al(s) 0.72 3.75 0.30; Al(s) -3.90 -1.78 0.44"}}, "notes": ["Whatever has over nine atoms other than H is in a wider cell than the rest. Each energy is taken against its own cell's clean slab.", "In optB88-vdW the top lies below the reactants or the products, so the barrier is only the rise to the higher of those."], "run_times": ["a search for a fragment's poses with the learned potential PET-MAD (126 atoms): 1,504 s on 16 vCPUs (AMD EPYC).", "a search for a step's saddles with the learned potential PET-MAD (126 atoms): 2,698 s on 16 vCPUs (AMD EPYC).", "rev-vdW-DF2 search for a saddle and its ends in our DFT code, with the learned potential PET-MAD choosing the steps, 2 runs (126 atoms): 897 to 2,397 s each on 16 vCPUs (AMD EPYC).", "rev-vdW-DF2 relaxation of a slab in our DFT code (110 atoms): 31 s on 16 vCPUs (AMD EPYC).", "rev-vdW-DF2 single point on a slab in our DFT code, with a search for lower electronic states, 3 runs (110 to 126 atoms): 31 to 406 s each on 16 vCPUs (AMD EPYC).", "r²SCAN+rVV10 single point on a slab in our DFT code, with a search for lower electronic states, 2 runs (110 to 126 atoms): 165 to 317 s each on 16 vCPUs (AMD EPYC).", "optB88-vdW single point on a slab in our DFT code, with a search for lower electronic states, 2 runs (110 to 126 atoms): 66 to 97 s each on 16 vCPUs (AMD EPYC).", "RPBE single point on a slab in our DFT code, with a search for lower electronic states, 2 runs (110 to 126 atoms): 41 to 94 s each on 16 vCPUs (AMD EPYC).", "searches for saddles and their ends with a learned potential, and not DFT (126 atoms): 27 s on one shared H100.", "rev-vdW-DF2 force constants of an adsorbate by finite differences in our DFT code, 3 runs (126 atoms): 855 to 1,337 s each on 16 vCPUs (AMD EPYC)."]}